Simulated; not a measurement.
{"formula": "MnSiF6", "space_group": "R-3", "property": "band gap", "method": {"name": "HSE06, without phonons or spin–orbit coupling", "program": "dft", "known_error": "We have no test on such salts of divalent manganese, and in our tests on ten ionic halides without moments, to which it gave 4 to 6 eV, HSE06 was 1.1 to 2.6 eV narrower than the measured band gap."}, "notes": ["Whether the gap is direct is judged in the zone of the magnetic cell, which is twice as large as the crystal's primitive cell and folds its bands.", "Excitations within a partly filled d shell can absorb light far below this gap.", "The remaining notes are on the crystal's structure and ground state.", "r²SCAN+U can choose the wrong magnetic order, or give one to a crystal that really has none."], "caution": "The crystal's structure or ground state is in some doubt; see the notes after the results.", "values": {"band_gap_eV": 6.92, "gap_type": "direct", "least_direct_gap_eV": 6.92, "sizes_of_the_largest_moments_within_atomic_spheres_μB": {"Mn": 4.31}}, "structure": {"cell": {"a": 4.994, "c": 13.263}, "sites": [["Mn", "3a", 0, 0, 0], ["Si", "3b", 0, 0, 0.5], ["F", "18f", 0.0429, 0.4062, 0.2404]], "relaxed_in": "r²SCAN+U (U = 1.7 eV on Mn)", "starting_structure": "a calculated one, made by putting other elements into a structure from the Materials Project or the Crystallography Open Database and relaxing it with the learned potential PET-OMat"}, "ground_state": {"method": "r²SCAN+U", "program": "dft", "energy_above_hull_meV_per_atom": 0, "band_gap_eV": 5.75, "magnetic_order": "antiferromagnetic", "kind_of_order_is_decided_in_this_method": false}, "notes_on_the_results": {"notes": ["The remaining notes are on the crystal's structure and ground state.", "The magnetic order is undecided, since the lowest states are too close to rank with confidence.", "The gap depends on the order: in r²SCAN+U and on the same k-points, another state, with a net moment of 5.0 μB per formula unit, has a gap that is 0.37 eV narrower."]}, "run_times": {"this_property": ["HSE06 single point with band energies (16 atoms, 32 k-points, bands at 1 k-point, spin-polarised): 26 s on 16 vCPUs (AMD EPYC)."]}}